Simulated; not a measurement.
{"formula": "Ba3MgPu2O9", "space_group": "P-3m1", "property": "magnetic ground state among collinear orders", "method": {"name": "r²SCAN", "program": "dft", "known_error": "On compounds of Ce, Yb and the actinides in our tests, it told rightly whether a magnet has a net moment or is an antiferromagnet in 29 of 41, and gave moments to 30 of 43 that have no magnetic order."}, "notes": ["The moments are spins alone, and a site's is that within a sphere whose radius is about 0.4 of its atom's shortest bond.", "A label such as O2 counts that element's sites, in the structure's order.", "The values with spin–orbit coupling rest on a further run, with no atom moved and the spins started along c. All the others leave it out. A small change in an actinide's spin doesn't show that the coupling matters little.", "A partly filled 5f shell has several states in r²SCAN, and a calculation can end in one that is up to 0.1 eV per atom above the lowest, with another gap and another ranking of the magnetic orders.", "The moments on plutonium are the spins alone, without the orbital moment, which opposes the spin and is usually as large or larger. The real moments on plutonium, and their order, may be quite different, or they may vanish.", "r²SCAN puts the filled 5f levels of plutonium too high and the empty ones too low, so the real gap may be much wider than r²SCAN's, as it was by 1.5 to 2 eV in our tests of three dioxides."], "caution": "Some of these results are doubtful; see the notes after them.", "values": {"magnetic_order": "antiferromagnetic", "kind_of_order_is_decided_in_this_method": true, "net_moment_μB_per_formula_unit": 0.0, "site_moments_μB": {"Pu": [2.75, -2.75], "O2": [0.06, -0.06]}, "with_spin_orbit": {"sizes_of_spin_moments_μB": {"Pu": 2.56}}, "without_it_on_the_same_k_points": {"sizes_of_spin_moments_μB": {"Pu": 2.75}}, "list_of_orders": [{"order": "the ground state's order (spins opposed in all of the Pu–Pu pairs at 4.34 Å and none at 5.89 Å)", "energy_meV_per_magnetic_atom": -10.3}, {"order": "spins opposed in all of the Pu–Pu pairs at 4.34 Å and all at 5.89 Å", "energy_meV_per_magnetic_atom": -9.1}, {"order": "spins opposed in 2/3 of the Pu–Pu pairs at 4.34 Å and 1/3 at 5.89 Å", "energy_meV_per_magnetic_atom": -5.7}, {"order": "spins opposed in 2/3 of the Pu–Pu pairs at 4.34 Å and 2/3 at 5.89 Å", "energy_meV_per_magnetic_atom": -5.3}, {"order": "parallel spins", "energy_meV_per_magnetic_atom": 0}]}, "structure": {"cell": {"a": 5.995, "c": 7.387}, "sites": [["Ba", "1a", 0, 0, 0], ["Ba", "2d", "1/3", "2/3", 0.3445], ["Mg", "1b", 0, 0, 0.5], ["Pu", "2d", "1/3", "2/3", 0.8224], ["O", "3e", 0.5, 0, 0], ["O", "6i", 0.1671, 0.8329, 0.6657]], "relaxed_in": "r²SCAN", "starting_structure": "a calculated one from the Alexandria database"}, "ground_state": {"method": "r²SCAN", "program": "dft", "energy_above_hull_meV_per_atom": 5}, "notes_on_the_results": {"notes": ["By their coarse meshes of k-points, the list's energies can be several meV off.", "Spins are opposed in all of the Pu–Pu pairs at 4.34 Å and in none at 5.89 Å. The spins form (001) layers 2.6 to 4.8 Å apart, two up and two down. The pairs that O bridges at over 140° are Pu–O–Pu at 4.34 Å (180°), all opposed.", "This is the lowest state found from nine collinear starts. The list's distances and energies, per Pu, are from rougher runs with fewer k-points, on the structure relaxed from parallel spins. With the full k-points, and relaxed only where that promised a gain, this state lies 10.3 meV per Pu below parallel spins. Relaxing this order promised next to no gain, so its structure is the one to which the parallel start relaxed. The list leaves out further states, from −2.5 up."]}}